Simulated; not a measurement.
{"formula": "Ag2Al2SeS3", "space_group": "C2", "property": "surface energy and band edges", "of": {"face": "(1 1 0)", "terminations": ["Ag, with S at 0.76 Å and Ag at 1.35 Å beneath it as cut", "S, with Al at 0.38 Å beneath it as cut"]}, "method": {"name": "r²SCAN on a slab, with HSE06 for the band edges that are marked so", "program": "dft", "known_error": "In our tests on ten faces, ionisation energies were on average 0.4 eV off in HSE06 and 0.8 in r²SCAN, and up to 1.1 and 1.7 too low (MgO), and seven faces' affinities 0.3 and 0.4 eV off on average, and up to 0.9 and 1.2; the surface energy is untested."}, "notes": ["The band edges are the crystal's own, and leave out the face's states in the gap, which either side may hold.", "The cut breaks 8.6 Ag–S (2.56 to 2.57 Å) and 2.9 Al–S (2.26 Å) bonds per nm², for the two new faces together.", "The slab's two sides differ, so its energy and stress are their means, and any pair of numbers is in the order of the terminations.", "The slab is bare and stoichiometric. A learned potential (PET-OMat) chose its cut and starting positions, from which r²SCAN relaxed it, with its middle held. A reconstruction may have been missed.", "The remaining notes are on the crystal's structure and ground state.", "r²SCAN puts Cu's and Ag's filled d levels too high, so such a compound's gap is typically 0.6 to 1.1 eV too narrow, and can close."], "structure": {"cell": {"a": 11.923, "b": 5.751, "c": 5.847, "beta": 118.53}, "sites": [["Ag", "4c", 0.1339, 0, 0.871], ["Al", "4c", 0.127, 0.5177, 0.3822], ["Se", "2a", 0, 0.2957, 0], ["S", "2b", 0, 0.7198, 0.5], ["S", "4c", 0.2508, 0.267, 0.7026]], "relaxed_in": "r²SCAN", "starting_structure": "a calculated one from the Open Quantum Materials Database", "slab": {"atoms": 32, "thickness_A": 20.2, "surface_cell": {"a": 5.85, "b": 6.62, "gamma": 115.5}}}, "values": {"mean_surface_energy_J_per_m2": 0.53, "ionisation_energy_eV": [5.97, 6.34], "electron_affinity_eV": [3.66, 4.04], "ionisation_energy_hse06_eV": [6.39, 6.83], "electron_affinity_hse06_eV": [3.47, 3.91], "filled_surface_states_above_valence_top_eV": 0.3, "mean_tensile_surface_stress_averaged_over_directions_N_per_m": -0.2, "outer_atoms_move_out_from_slab_middle_A": [{"Ag": -0.84}, {"S": -0.06}]}, "ground_state": {"method": "r²SCAN", "program": "dft", "energy_above_hull_meV_per_atom": 3, "magnetic_order": "none"}, "notes_on_the_results": {"notes": ["Relaxing forms new Ag–Ag bonds of 2.82 Å.", "Another cut of this face gives 0.5 J/m², as the mean of its two sides."]}, "run_times": {"this_property": ["The learned potential PET-OMat, first guess at the structure, which DFT may not use (8 atoms): 9 s on 4 vCPUs (AMD EPYC).", "The learned potential PET-OMat, screening and relaxations of candidate slabs, 3 runs (at most 128 atoms): from 70 s (1 face) to 6.8 min (15 faces) on 16 vCPUs (AMD EPYC), summing to 9.6 min.", "r²SCAN single point, 12 runs (cell with vacuum): from 15 s (24 atoms, 16 k-points) to 27 s (32 atoms, 16 k-points) on 16 vCPUs (AMD EPYC), summing to 4.0 min.", "r²SCAN single point, 7 runs: from 9 s (8 atoms, 80 k-points) to 26 s (24 atoms, 6 k-points, cell with vacuum) on 4 vCPUs (AMD EPYC), summing to 2.0 min.", "r²SCAN relaxation in a fixed cell, 8 runs (9 k-points, cell with vacuum, 5 steps): from 18 s (24 atoms) to 27 s (32 atoms) on 16 vCPUs (AMD EPYC), summing to 3.0 min.", "r²SCAN single point with band energies, 4 runs (32 atoms, bands at 29 k-points, cell with vacuum): from 51 s (12 k-points) to 80 s (16 k-points) on 16 vCPUs (AMD EPYC), summing to 3.9 min.", "r²SCAN single point with band energies, 2 runs (8 atoms, bands at 1 k-point): 8 s (60 k-points) and 8 s (48 k-points) on 4 vCPUs (AMD EPYC).", "HSE06 single point with band energies (8 atoms, 60 k-points, bands at 3 k-points): 25 s on 16 vCPUs (AMD EPYC).", "HSE06 single point, 4 runs (24 atoms, 6 k-points, cell with vacuum): 2.9 to 3.4 min each on 16 vCPUs (AMD EPYC), summing to 13 min.", "Together these used 9.1 vCPU-hours.", "These runs were for 4 cuts of its faces together."]}}